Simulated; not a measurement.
{"formula": "KRhHfS3", "space_group": "P2_1/m", "property": "Bader charges", "method": {"name": "r²SCAN, with Bader's analysis of the density", "program": "our DFT code", "known_error": "In our tests on over 100 crystals, our DFT code's and VASP's mean charges of an element differed by 0.01 e in the median, and by about 0.3 e at most, in perchlorates, where our DFT code's match a calculation with all the electrons."}, "notes": ["Sites are numbered by element in the order of the structure's list, and are given only where an element's atoms differ by 0.05 e or more.", "A Bader charge is not an oxidation state: in a salt it's usually smaller, and in an alloy it also counts how the atoms share the space.", "Our own script averages the atoms' charges, and gives any maximum of the density on a bond between two like atoms of a non-metal or metalloid to those atoms.", "Electrons between the atoms, as in an electride, count as an atom's unless the density has a maximum there.", "The values leave out spin–orbit coupling."], "values": {"mean_charges_e": {"K": 0.83, "Rh": 0.11, "Hf": 2.17, "S": -1.04}, "charges_of_unlike_sites_e": {"S1": -1.1, "S2": -1.25, "S3": -0.75}, "mean_basin_volumes_Å3": {"K": 20.6, "Rh": 17.3, "Hf": 12.2, "S": 27.5}}, "structure": {"cell": {"a": 8.465, "b": 3.672, "c": 9.197, "beta": 109.97}, "sites": [["K", "2e", 0.2149, 0.25, 0.2454], ["Rh", "2e", 0.0958, 0.25, 0.5921], ["Hf", "2e", 0.6807, 0.25, 0.1628], ["S", "2e", 0.122, 0.25, 0.8615], ["S", "2e", 0.5415, 0.25, 0.8584], ["S", "2e", 0.7599, 0.25, 0.4507]], "relaxed_in": "r²SCAN", "starting_structure": "a calculated one from the Alexandria database"}, "ground_state": {"method": "r²SCAN", "program": "our DFT code", "energy_above_hull_meV_per_atom": 54, "magnetic_order": "none"}, "run_times": {"this_property": ["Our DFT code, r²SCAN single point with Bader charges (12 atoms, 336 k-points): 24 s on 16 vCPUs (Intel Xeon)."]}}